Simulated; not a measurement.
{"formula": "Ba2Mg2CuP3", "space_group": "P6_3/mmc", "property": "electric field gradients and quadrupole couplings", "method": {"name": "r²SCAN", "program": "dft", "known_error": "In our tests on 74 crystals, 83 quadrupole couplings of various elements lay typically 10% from the measured ones, and within 25% four times in five, though small ones can be far off."}, "notes": ["The gradients are for atoms at rest. Vzz is the tensor's principal value of largest size. A coupling is the size of eQVzz/h, for the isotope's tabulated quadrupole moment Q (Stone, IAEA, INDC(NDS)-0833, 2021). A site's number counts its element's sites in the structure's order."], "values": {"sites": {"Ba": {"Vzz_1e21_V_per_m2": -7.07, "asymmetry": 0.0, "isotope": "137Ba", "quadrupole_coupling_size_MHz": 40.3, "highest_NQR_line_MHz": 20.2}, "Mg": {"Vzz_1e21_V_per_m2": 0.26, "asymmetry": 0.0, "isotope": "25Mg", "quadrupole_coupling_size_MHz": 1.25, "highest_NQR_line_MHz": 0.374}, "Cu": {"Vzz_1e21_V_per_m2": 11.4, "asymmetry": 0.0, "Vzz_axis": "along c", "isotope": "63Cu", "quadrupole_coupling_size_MHz": 60.6, "highest_NQR_line_MHz": 30.3}, "P1": {"Vzz_1e21_V_per_m2": -4.13, "asymmetry": 0.0}, "P2": {"Vzz_1e21_V_per_m2": 0.33, "asymmetry": 0.0}}}, "structure": {"cell": {"a": 4.305, "c": 24.349}, "sites": [["Ba", "4e", 0, 0, 0.1573], ["Mg", "4f", "1/3", "2/3", 0.5384], ["Cu", "2c", "1/3", "2/3", 0.25], ["P", "2d", "1/3", "2/3", 0.75], ["P", "4f", "1/3", "2/3", 0.0699]], "relaxed_in": "r²SCAN", "starting_structure": "a calculated one, made by putting other elements into a structure from the Materials Project or the Crystallography Open Database and relaxing it with the learned potential PET-OMat"}, "ground_state": {"method": "r²SCAN", "program": "dft", "energy_above_hull_meV_per_atom": 7, "magnetic_order": "none"}, "notes_on_the_results": {"notes": ["By Löwdin's projections, Cu's d orbitals hold 9.76 electrons, and dxy + dx²−y² − (dxz + dyz)/2 − dz² is −0.01, with z along the axis of Vzz. These counts move charge from anions to cations, so they compare only between sites with like neighbours, and to about 0.03 electron. A positive imbalance makes Vzz more positive, but uneven p orbitals, which aren't counted, often outweigh it.", "The remaining notes are on the crystal's structure and ground state.", "At its size, the gap in r²SCAN is typically 20 to 40% too narrow, by our tests, and can be under half the real one."]}, "run_times": {"this_property": ["r²SCAN single point with electric field gradients (16 atoms, 162 k-points): 17 s on 4 vCPUs (AMD EPYC).", "r²SCAN single point (16 atoms, 162 k-points): 22 s on 4 vCPUs (AMD EPYC).", "Together these used 2.6 vCPU-minutes."]}}